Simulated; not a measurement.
{"material": "amorphous Al₅₅Si₄₅ oxide", "family": "silicate glasses and oxynitrides", "design": {"base": "Al", "second": "Si", "second_percent": 45, "third": null, "third_percent": 0, "fourth": null, "fourth_percent": 0, "nitrogen": 0}, "nominal_atomic_percent": {"Al": 20.18, "O": 63.3, "Si": 16.51}, "method": "One cell of this glass, which learned potentials quenched from the melt and DFT then relaxed. One cell's values scatter about the glass's. Springs kept the hot anions from pairing. So fast a quench leaves more disorder than a real glass has, and the composition may really crystallise or unmix. VASP then calculated the cells in r²SCAN+rVV10 at one k-point, without spin. A cell counts as relaxed if no force is over 0.15 eV/Å. A learned potential proposes how the ions follow a strain or a field, and directions in which it slides are pinned. That can leave one cell's modulus a fifth too high. The moduli are Voigt's averages, an upper bound. Neighbours are counted within 1.32 times the cation's usual distance to its three nearest anions, and their means are over the cations. The mean bond length averages each kind of bond's median. The formation energy is from the elements' crystals and molecules, whose runs had their own cutoff and k-meshes, with no correction. The electrons' responses are plain r²SCAN's. The spectrum is of independent electrons on a finer mesh, with the empty bands raised by HSE06's shift. Tauc's line is fitted where α is 30,000 to 200,000 per cm, and no gap is given where it ends well below the cells' lowest transitions. The index is at 633 nm, from ε∞ in a finite field, with that spectrum's dispersion.", "check_against_measurements": {"summary": "Against measurements on dense films and bulk glasses of oxides and oxynitrides, this method's mean error, and its root-mean-square error in a change, were: density 1% low and 5% (45 cases); Young's modulus 18% low and 21% (29 cases); index 1% high and 3% (34 cases); dielectric constant κ 3% low and 37% (76 cases); Tauc gap 13% low and 23% (31 cases, and 1 with no value). Over amorphous materials of all sorts, they were 1% high and 2% for 50 bond lengths, and 1% high and 13% for 53 coordination numbers. No formation energy or thermal conductivity was compared.", "properties": {"density": {"bar": "met", "least_change_taken_as_resolved": "12%"}, "Young's modulus": {"bar": "missed, with an error in a change of 21% (23% among films), against a bar of 11% and 64% for predicting no change", "least_change_taken_as_resolved": "26%"}, "refractive index": {"bar": "missed, with an error in a change of 4.1% among films, against a bar of 3.5% and 19% for predicting no change", "least_change_taken_as_resolved": "7%"}, "dielectric constant κ": {"bar": "missed, with an error in a change of 37% (45% among films), against a bar of 15% and 90% for predicting no change", "least_change_taken_as_resolved": "45%"}, "Tauc gap": {"bar": "missed, with an error in a change of 23%, against a bar of 9% and 39% for predicting no change", "least_change_taken_as_resolved": "26%"}, "mean bond length": {"bar": "missed, with an error in a change of 2.7% among films, against a bar of 2% and 22% for predicting no change", "least_change_taken_as_resolved": "4%"}, "mean coordination number": {"bar": "missed, with an error in a change of 13% (15% among films), against a bar of 10% and 69% for predicting no change", "least_change_taken_as_resolved": "17%"}}}, "atoms_in_the_cell": {"Al": 20, "O": 62, "Si": 16}, "density_g_per_cm3": 2.761, "youngs_modulus_gpa": 122.656, "mean_coordination": 4.222, "mean_bond_length_angstrom": 1.716, "formation_energy_ev_per_atom": -3.063, "static_dielectric_constant": 6.501, "refractive_index": 1.59, "tauc_gap_ev": 6.304, "bulk_modulus_gpa": 91.159, "shear_modulus_gpa": 48.072, "electronic_dielectric_constant": 2.496, "hse06_gap_between_levels_at_gamma_ev": 5.899, "failures": [], "structure_from_the_learned_potential": {"cubic_cell_side_angstrom": 10.616, "positions_angstrom": {"Al": [[3.972, 7.605, 6.556], [8.361, 8.179, 10.373], [8.755, 0.738, 10.383], [10.013, 4.021, 3.576], [4.755, 1.842, 9.901], [2.924, 5.651, 4.371], [5.707, 7.382, 4.157], [0.157, 1.161, 8.095], [1.373, 1.176, 10.548], [2.094, 5.22, 0.736], [7.398, 5.599, 1.995], [9.914, 6.679, 1.91], [6.521, 8.977, 7.883], [3.279, 7.279, 9.336], [0.782, 9.113, 9.254], [5.845, 5.973, 7.547], [6.509, 9.885, 0.271], [7.231, 10.263, 3.52], [7.902, 5.331, 5.015], [0.236, 6.438, 9.621]], "O": [[7.68, 6.15, 6.558], [5.727, 7.712, 6.909], [3.673, 9.833, 1.525], [3.419, 4.131, 4.998], [6.972, 6.239, 3.773], [2.171, 0.623, 5.62], [3.152, 1.213, 10.291], [7.299, 3.748, 4.959], [1.052, 3.866, 3.201], [0.422, 9.348, 5.133], [9.742, 4.995, 5.115], [6.075, 9.07, 4.182], [9.554, 1.826, 7.141], [3.083, 5.827, 2.611], [0.635, 4.424, 7.181], [6.808, 1.283, 3.853], [2.732, 8.774, 6.455], [1.603, 4.947, 9.533], [7.829, 0.871, 8.904], [4.968, 2.059, 8.225], [8.903, 7.808, 5.069], [6.168, 10.005, 2.009], [4.426, 1.911, 5.782], [2.617, 3.636, 1.164], [0.864, 10.168, 7.659], [2.898, 2.03, 3.402], [8.317, 7.052, 1.127], [8.892, 9.905, 3.58], [5.702, 5.821, 1.503], [4.22, 6.809, 4.977], [0.584, 6.178, 0.807], [9.147, 2.552, 3.576], [4.682, 7.847, 2.612], [9.144, 5.242, 2.626], [5.557, 10.272, 7.19], [1.79, 9.981, 10.405], [9.995, 8.151, 9.763], [3.058, 3.636, 7.577], [3.892, 8.87, 9.577], [6.937, 3.584, 2.485], [8.277, 9.838, 0.467], [5.396, 4.496, 6.73], [7.987, 3.465, 8.529], [5.601, 2.917, 0.277], [6.711, 5.772, 9.022], [1.203, 2.379, 8.859], [4.055, 10.419, 3.97], [10.389, 0.618, 9.768], [3.43, 6.451, 0.309], [10.222, 6.817, 7.012], [3.96, 6.475, 7.95], [0.996, 1.701, 1.525], [6.724, 8.586, 9.663], [9.371, 5.592, 9.306], [8.038, 1.853, 0.842], [5.209, 0.179, 10.273], [10.498, 7.873, 2.986], [1.569, 7.526, 9.016], [7.746, 4.456, 0.369], [1.518, 6.135, 5.272], [6.991, 1.774, 6.624], [8.226, 8.633, 7.525]], "Si": [[3.36, 1.105, 4.611], [4.296, 6.469, 1.725], [7.967, 4.849, 9.373], [7.027, 3.073, 0.933], [9.863, 8.774, 4.144], [8.088, 2.026, 7.78], [0.288, 5.604, 6.128], [4.733, 9.555, 2.746], [1.652, 3.87, 8.305], [8.739, 7.425, 6.633], [7.562, 2.689, 3.8], [4.106, 3.668, 6.342], [3.534, 10.138, 10.539], [5.528, 1.227, 6.998], [1.891, 2.777, 2.334], [1.571, 9.804, 6.149]]}}, "structure_relaxed_by_dft": {"cubic_cell_side_angstrom": 10.602, "positions_angstrom": {"Al": [[3.968, 7.592, 6.543], [8.349, 8.166, 10.363], [8.743, 0.734, 10.379], [10.004, 4.014, 3.574], [4.736, 1.842, 9.893], [2.92, 5.643, 4.36], [5.708, 7.367, 4.162], [0.154, 1.157, 8.078], [1.361, 1.174, 10.535], [2.098, 5.216, 0.734], [7.394, 5.586, 1.997], [9.906, 6.667, 1.906], [6.512, 8.964, 7.872], [3.277, 7.268, 9.319], [0.778, 9.096, 9.239], [5.846, 5.968, 7.538], [6.49, 9.865, 0.272], [7.219, 10.251, 3.512], [7.886, 5.316, 5.022], [0.244, 6.426, 9.605]], "O": [[7.672, 6.147, 6.557], [5.724, 7.701, 6.891], [3.659, 9.82, 1.534], [3.436, 4.125, 4.974], [6.97, 6.222, 3.772], [2.168, 0.632, 5.626], [3.136, 1.216, 10.288], [7.278, 3.737, 4.964], [1.063, 3.871, 3.208], [0.425, 9.337, 5.127], [9.721, 4.99, 5.108], [6.078, 9.054, 4.18], [9.538, 1.82, 7.123], [3.076, 5.822, 2.6], [0.623, 4.408, 7.168], [6.779, 1.282, 3.842], [2.736, 8.765, 6.447], [1.606, 4.941, 9.518], [7.816, 0.868, 8.898], [4.945, 2.054, 8.215], [8.895, 7.804, 5.052], [6.16, 9.991, 2.006], [4.422, 1.908, 5.773], [2.631, 3.634, 1.162], [0.856, 10.145, 7.651], [2.9, 2.016, 3.388], [8.309, 7.041, 1.128], [8.886, 9.918, 3.582], [5.703, 5.817, 1.491], [4.215, 6.797, 4.967], [0.588, 6.168, 0.803], [9.13, 2.548, 3.58], [4.679, 7.834, 2.613], [9.141, 5.23, 2.615], [5.54, 10.251, 7.18], [1.777, 9.965, 10.395], [9.978, 8.133, 9.746], [3.051, 3.633, 7.552], [3.886, 8.859, 9.564], [6.929, 3.593, 2.487], [8.259, 9.82, 0.469], [5.403, 4.49, 6.728], [7.964, 3.461, 8.513], [5.585, 2.92, 0.279], [6.709, 5.777, 9.017], [1.2, 2.373, 8.847], [4.047, 10.393, 3.984], [10.37, 0.619, 9.752], [3.429, 6.445, 0.301], [10.211, 6.815, 7.004], [3.962, 6.463, 7.937], [0.976, 1.718, 1.52], [6.714, 8.569, 9.648], [9.375, 5.568, 9.286], [8.026, 1.855, 0.845], [5.197, 0.185, 10.268], [10.491, 7.87, 2.972], [1.571, 7.513, 9.0], [7.742, 4.451, 0.369], [1.522, 6.122, 5.27], [6.973, 1.769, 6.613], [8.216, 8.639, 7.507]], "Si": [[3.356, 1.101, 4.608], [4.294, 6.462, 1.717], [7.962, 4.845, 9.361], [7.012, 3.075, 0.935], [9.856, 8.775, 4.13], [8.073, 2.02, 7.767], [0.283, 5.596, 6.121], [4.725, 9.538, 2.75], [1.65, 3.863, 8.29], [8.731, 7.426, 6.617], [7.542, 2.683, 3.8], [4.112, 3.667, 6.328], [3.521, 10.126, 10.531], [5.512, 1.221, 6.99], [1.894, 2.779, 2.329], [1.57, 9.793, 6.145]]}}, "run_times": ["melt and quench on the learned potential PET-MAD-S 1.6 (with VASP's single points, to correct its pressure), 6 runs (98 to 101 atoms): 2,714 to 7,546 s each on 4 vCPUs (AMD EPYC, Intel Xeon).", "r²SCAN+rVV10 relaxation in VASP, 6 runs (98 to 101 atoms): 190 to 338 s each on 16 vCPUs (AMD EPYC, Intel Xeon).", "r²SCAN response to a field in VASP, 4 runs (98 to 101 atoms): 876 to 1,297 s each on 16 vCPUs (AMD EPYC).", "r²SCAN+rVV10 force constants in VASP, 4 runs (98 to 101 atoms): 350 to 578 s each on 16 vCPUs (AMD EPYC, Intel Xeon).", "r²SCAN+rVV10 elastic constants in VASP, 5 runs (98 to 101 atoms): 525 to 817 s each on 16 vCPUs (AMD EPYC, Intel Xeon).", "HSE06 levels in VASP, 4 runs (98 to 101 atoms): 114 to 176 s each on 16 vCPUs (AMD EPYC).", "r²SCAN optical spectrum in VASP, 4 runs (98 to 101 atoms): 331 to 542 s each on 16 vCPUs (AMD EPYC, Intel Xeon).", "r²SCAN+rVV10 elastic constants in VASP, with no result: 901 s on 16 vCPUs (AMD EPYC)."]}